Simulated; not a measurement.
{"defect": "S in place of Si", "passivant": "H", "place": "3.3 Å into the Si from interface 1, the upper (001) face of Si under HfO₂", "stack": "HfO₂ on Si(001)", "series": ["H beside an impurity on one Si site of Si (at Si85) in a stack of HfO₂ on Si(001), by the impurity"], "model": "The clean cell has 237 atoms and is 10.9 × 10.9 Å in the plane. It repeats 17 Å of Si and 14 Å of amorphous HfO₂, with no vacuum. The cell is a periodic stack of 17 Å of Si(001), at its own r²SCAN lattice in the plane, and 14 Å of amorphous HfO₂, of about 10.0 g/cm³. The channel's two faces have 24 Si–O and 4 Si–H bonds, and 2 Si–Si between their own atoms. The film has just enough oxygen to close every shell. The learned potentials NEP89 and PET-MAD melted the film and cooled it over about 160 ps, with restraints that kept the faces' chosen bonds, the layers and a small dipole, and kept it from crystallising. It was chosen from several such quenches for a clean gap and a weak field in the channel, in r²SCAN. r²SCAN made and undid 24 defects in it, to let it settle, and relaxed its atoms and its period. A real interface has many local structures, and this is only one model.", "method": "Plane-wave PAW DFT in our DFT code, with waves that fade out about a cutoff of 510 eV and end at 561, the one k-point (¼, ¼, ¼) and 0.01 eV of Gaussian smearing. The meta-GGA r²SCAN and the screened hybrid HSE06 each relaxed all the atoms, at a fixed lattice. The learned potential PET-MAD, which knows no charge, relaxed 48 starts of the bare defect and 80 with the passivant, and proposed their forms. Rough neutral single points, and then the relaxed states' orbitals, suggested which charges could be stable with the Fermi level between about -0.3 and 1.4 eV on HSE06's scale below. No charge past ±4 was tried, nor past ±2 in a cell that differs from the clean one only by an O atom or an added H. r²SCAN relaxed the likeliest forms, and any that were built by rule, with the charge +2, +1, 0, −1 or −2 when bare and +3, +2, +1, 0 or −1 with the passivant. In each charge that the bare defect or the passivated one held, it also relaxed any new form among the lowest two that another learned potential found from those forms and 32 or more distortions. For the bare and the passivated defect that search had two rounds, whose starts and forms are counted together, repeats included. The second had more and other distortions, and handed up to twice as many forms to r²SCAN. Since the first binding energies suggested that the two cells had settled differently, each was then also started from the other's stable states, with the passivant taken out or put in as ions. HSE06 relaxed the lowest of them, and further starts. Each charge's lowest state was then solved again with a free spin and a search for lower electronic states. A charge counts only if it stays at the defect, and its periodic images are removed by this study's own solution of Komsa and Pasquarello's model for layered dielectrics. The single points are only of the charges that HSE06 holds. So small a cell can't show a shallow level. A layer's band edges are calculated apart, in the same functional on a k-mesh, and lined up by the potential at its inner atoms. They are the bulk material's, and lack a thin layer's confinement, though a monolayer's are those of the lone sheet. A crystal's have r²SCAN's shift from spin–orbit coupling, which nothing else has, and a glass's lie in the tails of its bands. No energy has vibrations or temperature.", "known_errors": "Against 10 measured activation energies of H₂'s reaction with dangling bonds and of the H's loss, with zero-point terms, HSE06 was 0.35 eV off on average (16% of their size). That missed our marks, but beat predicting no change between like cases. The others' mean misses were: HISS 0.36 eV (17%), r²SCAN 0.39 eV (18%). At the Si and Ge of a channel, its barriers counted from H₂ in the gas were on average 0.33 eV too low (21%), and its energies to free an H atom 0.48 eV too high (18%). Some of the measured barriers count from H₂ dissolved in the oxide, which could move that first error by 0.1 eV (6%) either way. Those are all in Si, SiGe, SiC or SiO₂, and no other material's, passivant's or step's energy was checked. r²SCAN's anharmonic X–H stretches were on average 2.6% from 12 measured ones, some of them on free surfaces. That failed our check, as it did no better between like cases than predicting no change. Against 10 measured levels of dangling bonds at Si and SiC under SiO₂, HSE06 was 0.58 eV off on average (28% of the gap). That failed our check, as it did no better between like cases than predicting no change. On Si its +1/0 levels were on average 0.31 eV too low (28%), and its 0/−1 levels 0.13 eV too high (12%). On SiC those of a C adatom over a second-layer C, which may not be the measured centre, were 2.01 eV too high (62%). Against 46 measured levels of main-group defects in bulk crystals, placed in the middle of such stacks' channels, HSE06 gave a value for 43, and was 0.13 eV off on average (7% of the gap). That missed our marks, but beat predicting no change between like cases. Against 24 measured levels of transition metals placed likewise, HSE06 was 0.18 eV off on average (13% of the gap). That passed our check. Against 9 measured levels in insulators, which are less surely assigned, HSE06 gave a value for 7, and was 0.54 eV off on average (8% of the insulator's calculated gap), mostly too low. That missed our marks, but beat predicting no change between like cases. Against 36 measured valence offsets at insulators, HSE06 was 0.73 eV off on average (36% of their size), mostly too low. That missed our marks, but beat predicting no change between like cases. HSE06's isotropic hyperfine couplings were a median of 22% from 9 measured ones. That missed our marks, but beat predicting no change between like cases. This stack's HSE06 barrier for holes from Si into amorphous HfO₂, as a mean over its interfaces, is 0.20 eV (8%) under the median of 6 laboratories' measurements, which span 0.6 eV. This stack's HSE06 barrier for electrons from the valence edge of Si into amorphous HfO₂, as a mean over its interfaces, is 0.07 eV (2%) under one laboratory's measurement. A 4×4 k-mesh moved r²SCAN's formation energies of seven defects by up to 0.03 eV (about 1%) in a stack on Si that is 12 Å wide, and a Si vacancy's by 0.18 eV (about 5%) in one of 11 Å. The search for forms had one round unless the method says two, and it can miss a lower one, above all in a glass. After one round, a harder search put some charge over 0.1 eV lower in r²SCAN in 18 of 70 random defects, by 0.55 eV on average (19% of those formation energies) and up to 1.3. After two, a third round did so in 8 of 50 others, by 0.47 eV on average (23% of those formation energies) and up to 1.0. A state with fewer than two unpaired electrons had our DFT code's light search for lower electronic states, and its standard one lowered none of 180 such states. In 139 defects, VASP's r²SCAN levels on the same structures differed by 0.02 eV on average (0.8% of the first layer's HSE06 gap). In 73 cases drawn at random, a wider search from another seed found a passivated form over 0.1 eV lower in r²SCAN for 21, by up to 3.44 eV (74% of its binding energy). In 69 cases, VASP's r²SCAN binding energy on the same structures differed by 0.03 eV on average (0.5%).", "notes": ["The lone interstitial: In HSE06's charge +1 it brings the new bonds Si36–H238 and Si43–H238. In HSE06's charge −1 it brings the new bond Si55–H238.", "At a level outside the gap of Si, one of the two charges would in time give its carrier to those bands. It stays at the defect here, since this thin cell's gap is wider or its own atoms hold it.", "Bare: In HSE06's charge −1 the unpaired carrier is diffuse, with 52% of its spin near the defect and at most 13% on any atom, and the level 0/−1 lies near or past a band edge. So that may be a shallow state which this small cell confines, and whose depth it can't give.", "With the passivant: In HSE06's charge 0 the unpaired carrier is diffuse, with 34% of its spin near the defect and at most 14% on any atom, and the level +1/0 lies near or past a band edge. So that may be a shallow state which this small cell confines, and whose depth it can't give.", "With the passivant: In charge +3 it lies 0.6 Å into the Si from interface 1, the upper (001) face of Si under HfO₂.", "With the passivant: In charge +2 it lies 0.7 Å into the Si from interface 1, the upper (001) face of Si under HfO₂.", "With the passivant: In charge +1 it lies 0.8 Å into the Si from interface 1, the upper (001) face of Si under HfO₂.", "With the passivant: In charge 0 it lies 0.8 Å into the Si from interface 1, the upper (001) face of Si under HfO₂."], "conventions": "Edges, levels and orbitals count from each functional's own valence edge of Si, where that layer comes nearest to the bare defect, though a lone interstitial inside that layer counts from the edge at its own place. A built-in field makes that edge vary with depth, which moves any energy that changes the charge. A binding energy is what it takes to remove the passivant, and a reaction energy is negative where passivation gives energy off. An energy at an edge or at mid-gap has the Fermi level there in Si, and each defect in its lowest held charge. Atoms keep their numbers in the clean stack, added ones follow those, and z runs across the layers. Each near atom is at its periodic image nearest the defect, so a bond may cross the cell's edge. An IAO charge is an atom's charge in our DFT code's intrinsic atomic orbitals.", "band_edges_eV": {"HSE06": {"Si": {"valence": 0.0, "conduction": 1.13}, "amorphous HfO₂": {"valence": -2.21, "conduction": 3.34}}, "HISS": {"Si": {"valence": 0.0, "conduction": 1.41}, "amorphous HfO₂": {"valence": -2.53, "conduction": 3.82}}, "TASK": {"Si": {"valence": 0.0, "conduction": 1.0}, "amorphous HfO₂": {"valence": -1.94, "conduction": 3.38}}, "r²SCAN": {"Si": {"valence": 0.0, "conduction": 0.76}, "amorphous HfO₂": {"valence": -1.7, "conduction": 2.75}}, "G₀W₀ from HSE06, in the bulk crystal, on HSE06's scale, with no like correction to the defect's levels": {"known_error": "G₀W₀'s edges aren't shown to be better than the hybrids'. It has no vertex terms or vibrations, its gap of Si is 1.41 eV, or 26% over the 1.12 measured at room temperature, and a start from r²SCAN made seven crystals' gaps 6 to 15% narrower.", "Si": {"valence": -0.55, "conduction": 0.86}}}, "binding_energy_eV": {"against a free H atom": {"with both in charge +2": {"HSE06": 3.12, "HISS": 3.29, "r²SCAN": 3.12}, "with both in charge +1": {"HSE06": 2.94, "HISS": 2.92, "r²SCAN": 2.88}, "with both in charge 0": {"HSE06": 2.38, "HISS": 2.34, "r²SCAN": 2.36}, "with both in charge −1": {"HSE06": 2.63, "HISS": 2.76, "r²SCAN": 2.64}, "at the valence edge": {"HSE06": 3.49, "HISS": 3.75, "r²SCAN": 3.22}, "at mid-gap": {"HSE06": 2.94, "HISS": 3.05, "r²SCAN": 2.83}, "at the conduction edge": {"HSE06": 2.59, "HISS": 2.67, "r²SCAN": 2.51}}, "against interstitial H, as found at one place 7.9 Å into the Si": {"at mid-gap, where HSE06 gives that the charge +1": {"HSE06": 2.07, "r²SCAN": 1.92}, "at the conduction edge, where HSE06 gives that the charge −1": {"HSE06": 1.64, "r²SCAN": 1.61}}}, "reaction_energy_at_mid-gap_eV": {"exchanging atoms with H₂ molecules": {"HSE06": -0.68, "HISS": -0.79, "r²SCAN": -0.49}}, "effect on the gap of Si": {"bare, it has a deep level in the gap; with the passivant, it has a deep level in the gap": ["HSE06", "HISS", "TASK", "r²SCAN"]}, "lowest_held_charges_as_the_Fermi_level_rises_through_that_gap": {"bare": {"HSE06": ["+2", "+1", "0"], "HISS": ["+2", "+1", "0"], "TASK": ["+2", "+1", "0"], "r²SCAN": ["+2", "+1", "0"]}, "passivated": {"HSE06": ["+3", "+2", "+1", "−1"], "HISS": ["+3", "+2", "+1", "−1"], "TASK": ["+3", "+2", "+1", "−1"], "r²SCAN": ["+3", "+2", "+1", "−1"]}}, "charge_transition_levels_eV": {"bare": {"+2/+1": {"HSE06": 0.37, "HISS": 0.46, "TASK": 0.13, "r²SCAN": 0.08}, "+1/0": {"HSE06": 0.57, "HISS": 0.86, "TASK": 0.41, "r²SCAN": 0.33}, "0/−1": {"HSE06": 1.17, "HISS": 1.49, "TASK": 1.05, "r²SCAN": 0.88}, "−1/−2": {"HSE06": 1.36, "HISS": 1.66, "TASK": 1.33, "r²SCAN": 1.15}}, "passivated": {"+3/+2": {"HSE06": 0.38, "HISS": 0.46, "TASK": 0.16, "r²SCAN": 0.1}, "+2/+1": {"HSE06": 0.54, "HISS": 0.83, "TASK": 0.37, "r²SCAN": 0.32}, "+1/0, which are never the lowest together in HSE06": {"HSE06": 1.13, "HISS": 1.44, "TASK": 1.01, "r²SCAN": 0.84}, "+1/−1": {"HSE06": 1.02, "HISS": 1.26, "TASK": 0.81, "r²SCAN": 0.73}, "0/−1, which are never the lowest together in HSE06": {"HSE06": 0.92, "HISS": 1.08, "TASK": 0.61, "r²SCAN": 0.61}}}, "agreement_of_the_functionals": {"spread_of_the_binding_energy_at_mid-gap": "0.22 eV, or 7% of HSE06's binding energy", "all_give_the_reaction_with_the_elements_one_sign": true}, "bare_at_mid-gap_in_HSE06": [{"charge": "+1", "net_spin_moment_mu_B": 1, "atoms": [{"atom": "S238", "bonds_angstrom": {"Si74": 2.291, "Si93": 2.324, "Si77": 2.324}, "bond_angles_degrees": [107.9, 113.6, 114.1], "iao_charge": -0.18}, {"atom": "Si90", "bonds_angstrom": {"Si82": 2.324, "Si101": 2.335, "Si98": 2.336}, "bond_angles_degrees": [117.8, 118.7, 123.5], "iao_charge": -0.23, "iao_charge_in_the_clean_stack": -0.19}], "new_bonds_angstrom": {"Si74–S238": 2.29, "Si77–S238": 2.32, "Si93–S238": 2.32}, "largest_move_of_a_host_atom_angstrom": {"within 5 Å": 0.61, "beyond": 0.2}, "hirshfeld_spins": {"Si90": 0.53}, "hyperfine_couplings_MHz": [{"atom": "Si90", "isotope": "Si-29", "isotropic": -100.9, "principal_values": [-245.2, -29.1, -28.4]}, {"atom": "S238", "isotope": "S-33", "isotropic": 81.0, "principal_values": [77.0, 77.4, 88.5]}, {"atom": "Si91", "isotope": "Si-29", "isotropic": -36.1, "principal_values": [-41.1, -34.4, -32.7]}, {"atom": "Si101", "isotope": "Si-29", "isotropic": 24.9, "principal_values": [21.7, 24.2, 28.8]}], "included_correction_for_periodic_images_eV": 0.04}], "passivated_in_HSE06": [{"charge": "+3", "net_spin_moment_mu_B": 0, "atoms": [{"atom": "S238", "bonds_angstrom": {"Si90": 2.402, "Si93": 2.414, "Si74": 2.428, "Si77": 2.471}, "bond_angles_degrees": [103.0, 106.0, 110.5, 111.8, 112.2, 113.5], "iao_charge": -0.08}, {"atom": "H239", "bonds_angstrom": {"O177": 0.96}, "iao_charge": 0.38}, {"atom": "Hf166", "bonds_angstrom": {"O219": 2.059, "O139": 2.06, "O132": 2.066, "O226": 2.101, "O178": 2.12, "O229": 2.134}, "iao_charge": 1.54, "iao_charge_in_the_clean_stack": 1.59}, {"atom": "O177", "bonds_angstrom": {"H239": 0.96, "Hf138": 2.135, "Hf163": 2.167}, "bond_angles_degrees": [108.4, 122.8, 126.9], "iao_charge": -0.75, "iao_charge_in_the_clean_stack": -0.79}], "new_bonds_angstrom": {"Si74–S238": 2.43, "Si77–S238": 2.47, "Si90–S238": 2.4, "Si93–S238": 2.41, "O177–H239": 0.96}, "broken_bonds_angstrom": {"Hf166–O177": 3.2}, "largest_move_of_a_host_atom_angstrom": {"within 5 Å": 0.55, "beyond": 0.21}, "localised_orbitals": [{"eV": 0.58, "spin": "both", "filling": 0.0, "share_on_the_near_atoms": 0.47, "largest_shares": {"Si77": 0.13, "Si74": 0.09, "S238": 0.08, "Si93": 0.07}}], "included_correction_for_periodic_images_eV": 0.17}, {"charge": "+2", "net_spin_moment_mu_B": 1, "atoms": [{"atom": "S238", "bonds_angstrom": {"Si74": 2.292, "Si93": 2.323, "Si77": 2.332}, "bond_angles_degrees": [107.4, 113.4, 114.3], "iao_charge": -0.18}, {"atom": "H239", "bonds_angstrom": {"O177": 0.96}, "iao_charge": 0.38}, {"atom": "Si90", "bonds_angstrom": {"Si82": 2.33, "Si101": 2.338, "Si98": 2.338}, "bond_angles_degrees": [117.8, 118.5, 123.6], "iao_charge": -0.22, "iao_charge_in_the_clean_stack": -0.19}, {"atom": "Hf166", "bonds_angstrom": {"O219": 2.058, "O139": 2.063, "O132": 2.069, "O226": 2.103, "O178": 2.129, "O229": 2.138}, "iao_charge": 1.54, "iao_charge_in_the_clean_stack": 1.59}, {"atom": "O177", "bonds_angstrom": {"H239": 0.96, "Hf138": 2.134, "Hf163": 2.178}, "bond_angles_degrees": [109.9, 124.5, 125.5], "iao_charge": -0.75, "iao_charge_in_the_clean_stack": -0.79}], "new_bonds_angstrom": {"Si74–S238": 2.29, "Si77–S238": 2.33, "Si93–S238": 2.32, "O177–H239": 0.96}, "broken_bonds_angstrom": {"Hf166–O177": 3.16}, "largest_move_of_a_host_atom_angstrom": {"within 5 Å": 0.62, "beyond": 0.22}, "hirshfeld_spins": {"Si90": 0.53}, "hyperfine_couplings_MHz": [{"atom": "Si90", "isotope": "Si-29", "isotropic": -101.5, "principal_values": [-245.0, -30.1, -29.4]}, {"atom": "S238", "isotope": "S-33", "isotropic": 74.1, "principal_values": [70.0, 70.3, 81.9]}, {"atom": "Si91", "isotope": "Si-29", "isotropic": -34.9, "principal_values": [-39.9, -33.2, -31.6]}, {"atom": "Si101", "isotope": "Si-29", "isotropic": 25.4, "principal_values": [21.8, 24.8, 29.4]}], "included_correction_for_periodic_images_eV": 0.07}, {"charge": "+1", "net_spin_moment_mu_B": 0, "atoms": [{"atom": "S238", "bonds_angstrom": {"Si74": 2.281, "Si93": 2.32, "Si77": 2.323}, "bond_angles_degrees": [107.5, 112.4, 113.2], "iao_charge": -0.18}, {"atom": "H239", "bonds_angstrom": {"O177": 0.961}, "iao_charge": 0.38}, {"atom": "Hf166", "bonds_angstrom": {"O139": 2.061, "O219": 2.063, "O132": 2.066, "O226": 2.1, "O229": 2.141, "O178": 2.144}, "iao_charge": 1.55, "iao_charge_in_the_clean_stack": 1.59}, {"atom": "O177", "bonds_angstrom": {"H239": 0.961, "Hf138": 2.134, "Hf163": 2.181}, "bond_angles_degrees": [110.2, 124.2, 125.4], "iao_charge": -0.75, "iao_charge_in_the_clean_stack": -0.79}], "new_bonds_angstrom": {"Si74–S238": 2.28, "Si77–S238": 2.32, "Si93–S238": 2.32, "O177–H239": 0.96}, "broken_bonds_angstrom": {"Hf166–O177": 3.12}, "largest_move_of_a_host_atom_angstrom": {"within 5 Å": 1.27, "beyond": 0.21}, "included_correction_for_periodic_images_eV": 0.0, "near_atoms_angstrom": {"Si93": [0.78, 1.32, -1.02], "Si102": [1.78, -0.47, 0.17], "O107": [0.67, -1.54, 0.79], "O105": [-1.73, 1.26, 0.88], "S238": [-0.49, 0.05, -2.5], "H239": [0.52, -0.12, 2.53], "H113": [2.39, 0.21, 1.35], "O177": [0.11, 0.48, 3.16], "O114": [-0.11, 3.05, 1.96], "Si77": [0.81, -1.27, -3.9], "O226": [-1.3, -1.79, 3.55], "Hf138": [-1.92, 0.34, 3.8], "Si74": [-1.83, 1.34, -3.81], "O139": [2.25, -1.92, 3.38], "Hf163": [1.04, 2.26, 4.0], "O199": [2.66, 0.98, 4.11], "Hf166": [0.53, -2.33, 4.44], "O214": [-0.99, 2.19, 4.57], "O219": [1.44, -0.93, 5.65], "O132": [-0.42, -4.16, 4.27], "O229": [-0.57, -2.45, 6.27], "O178": [1.73, -3.78, 5.47]}}, {"charge": "0", "net_spin_moment_mu_B": 1, "atoms": [{"atom": "S238", "bonds_angstrom": {"Si74": 2.253, "Si93": 2.292, "Si77": 2.376}, "bond_angles_degrees": [110.1, 112.4, 113.1], "iao_charge": -0.23}, {"atom": "H239", "bonds_angstrom": {"O177": 0.962}, "iao_charge": 0.38}, {"atom": "Hf166", "bonds_angstrom": {"O139": 2.058, "O219": 2.065, "O132": 2.065, "O226": 2.1, "O229": 2.146, "O178": 2.151}, "iao_charge": 1.55, "iao_charge_in_the_clean_stack": 1.59}, {"atom": "O177", "bonds_angstrom": {"H239": 0.962, "Hf138": 2.134, "Hf163": 2.182}, "bond_angles_degrees": [110.3, 123.5, 125.2], "iao_charge": -0.76, "iao_charge_in_the_clean_stack": -0.79}], "new_bonds_angstrom": {"Si74–S238": 2.25, "Si77–S238": 2.38, "Si93–S238": 2.29, "O177–H239": 0.96}, "broken_bonds_angstrom": {"Hf166–O177": 3.08}, "largest_move_of_a_host_atom_angstrom": {"within 5 Å": 1.29, "beyond": 0.2}, "hirshfeld_spins": {"Si77": 0.14, "S238": 0.07, "Si74": 0.07, "Si86": 0.06}, "hyperfine_couplings_MHz": [{"atom": "Si77", "isotope": "Si-29", "isotropic": -190.7, "principal_values": [-219.6, -177.5, -175.1]}, {"atom": "S238", "isotope": "S-33", "isotropic": 162.1, "principal_values": [156.6, 160.9, 168.9]}, {"atom": "Si83", "isotope": "Si-29", "isotropic": -86.3, "principal_values": [-92.3, -85.0, -81.5]}, {"atom": "Si80", "isotope": "Si-29", "isotropic": -79.0, "principal_values": [-87.5, -76.7, -72.8]}], "localised_orbitals": [{"eV": 1.12, "spin": "up", "filling": 1.0, "share_on_the_near_atoms": 0.33, "largest_shares": {"Si77": 0.13, "S238": 0.07, "Si74": 0.06, "Si86": 0.06}}], "included_correction_for_periodic_images_eV": -0.05}, {"charge": "−1", "net_spin_moment_mu_B": 0, "atoms": [{"atom": "S238", "bonds_angstrom": {"Si74": 2.189, "Si93": 2.195}, "bond_angles_degrees": [119.9], "iao_charge": -0.34}, {"atom": "H239", "bonds_angstrom": {"Si77": 1.476}, "iao_charge": -0.08}, {"atom": "O123", "bonds_angstrom": {"Si5": 1.634, "Hf169": 2.066}, "bond_angles_degrees": [137.5], "iao_charge": -0.87, "iao_charge_in_the_clean_stack": -0.88}, {"atom": "Hf211", "bonds_angstrom": {"O181": 1.988, "O184": 1.991, "O131": 2.05, "O175": 2.051, "O202": 2.085}, "iao_charge": 1.54, "iao_charge_in_the_clean_stack": 1.56}], "new_bonds_angstrom": {"Si74–S238": 2.19, "Si77–H239": 1.48, "Si93–S238": 2.19}, "broken_bonds_angstrom": {"O123–Hf211": 2.99}, "largest_move_of_a_host_atom_angstrom": {"within 5 Å": 1.31, "beyond": 0.37}, "included_correction_for_periodic_images_eV": 0.01}], "hydrogen's_vibrations_in_r²SCAN": {"charge": "+2", "stretches_with_only_that_bond's_atoms_moving_per_cm": [{"bond": "O177–H239", "length_angstrom": 0.964, "with_H": {"harmonic": 3752, "anharmonic_fundamental": 3565}, "with_D": {"harmonic": 2731, "anharmonic_fundamental": 2632}}], "harmonic_modes_of_its_H_with_all_other_atoms_held_per_cm": [510, 796, 3643], "their_zero_point_energy_eV": {"H": 0.307, "D": 0.217}}, "higher_forms_with_the_passivant": {"charge +3": {"HSE06": [{"eV_higher": 0.04, "net_spin_moment_mu_B": 0, "new_bonds_angstrom": {"Si74–S238": 2.42, "Si77–S238": 2.46, "Si90–S238": 2.38, "Si93–S238": 2.42, "O144–H239": 0.96, "Hf146–O203": 2.71}, "broken_bonds_angstrom": {"O109–Hf138": 3.03, "O144–Hf171": 3.16, "Hf148–O189": 2.93}}], "r²SCAN": [{"eV_higher": 0.6, "net_spin_moment_mu_B": 0, "new_bonds_angstrom": {"Si74–S238": 2.45, "Si77–S238": 2.49, "Si90–S238": 2.43, "Si93–S238": 2.39, "Hf135–O150": 2.81, "O139–H239": 0.97, "O178–Hf236": 2.19}, "broken_bonds_angstrom": {"Hf135–O178": 3.23}}, {"eV_higher": 2.55, "net_spin_moment_mu_B": 0, "new_bonds_angstrom": {"Si74–S238": 2.42, "Si77–S238": 2.52, "Si78–H239": 1.61, "Si88–H239": 1.58, "Si90–S238": 2.4, "Si93–S238": 2.4}, "broken_bonds_angstrom": {"Si78–Si88": 3.11, "O109–Hf138": 3.08}}]}, "charge +2": {"HSE06": [{"eV_higher": 0.15, "net_spin_moment_mu_B": 1, "new_bonds_angstrom": {"Si74–S238": 2.29, "Si77–S238": 2.33, "Si93–S238": 2.32, "O144–H239": 0.96}, "broken_bonds_angstrom": {"O144–Hf171": 2.96}}], "r²SCAN": [{"eV_higher": 0.08, "net_spin_moment_mu_B": 1, "new_bonds_angstrom": {"Si74–S238": 2.3, "Si77–S238": 2.35, "Si93–S238": 2.33, "O144–H239": 0.97, "Hf146–O203": 2.69}, "broken_bonds_angstrom": {"O144–Hf171": 2.98}}, {"eV_higher": 2.55, "net_spin_moment_mu_B": 1, "new_bonds_angstrom": {"Si71–H239": 1.61, "Si74–S238": 2.45, "Si77–S238": 2.49, "Si90–S238": 2.37, "Si93–S238": 2.42}}, {"eV_higher": 2.65, "net_spin_moment_mu_B": 1, "new_bonds_angstrom": {"Si74–S238": 2.45, "Si77–S238": 2.51, "Si88–H239": 1.62, "Si90–S238": 2.37, "Si93–S238": 2.41}, "broken_bonds_angstrom": {"O109–Hf138": 2.96}}]}, "charge +1": {"r²SCAN": [{"eV_higher": 0.25, "net_spin_moment_mu_B": 0, "new_bonds_angstrom": {"Si74–S238": 2.28, "Si77–S238": 2.26, "Si90–S238": 2.3, "Si93–H239": 1.48}}, {"eV_higher": 0.33, "net_spin_moment_mu_B": 0, "new_bonds_angstrom": {"Si74–S238": 2.32, "Si77–H239": 1.47, "Si90–S238": 2.31, "Si93–S238": 2.28}}, {"eV_higher": 0.49, "net_spin_moment_mu_B": 0, "new_bonds_angstrom": {"Si74–H239": 1.46, "Si77–S238": 2.32, "Si90–S238": 2.27, "Si93–S238": 2.33}}, {"eV_higher": 0.85, "net_spin_moment_mu_B": 0, "new_bonds_angstrom": {"Si74–S238": 2.29, "Si77–S238": 2.34, "Si93–S238": 2.32, "O139–H239": 0.97}}]}, "charge 0": {"HSE06": [{"eV_higher": 0.12, "net_spin_moment_mu_B": 1, "new_bonds_angstrom": {"Si74–S238": 2.21, "Si77–H239": 1.47, "Si93–S238": 2.2}}], "r²SCAN": [{"eV_higher": 0.05, "net_spin_moment_mu_B": 1, "new_bonds_angstrom": {"Si74–S238": 2.21, "Si77–H239": 1.48, "Si93–S238": 2.21}}, {"eV_higher": 0.2, "net_spin_moment_mu_B": 1, "new_bonds_angstrom": {"Si74–S238": 2.58, "Si77–H239": 1.47, "Si90–S238": 2.29, "Si93–S238": 2.25}}, {"eV_higher": 0.35, "net_spin_moment_mu_B": 1, "new_bonds_angstrom": {"Si74–H239": 1.47, "Si90–S238": 2.24, "Si93–S238": 2.28}}, {"eV_higher": 1.28, "net_spin_moment_mu_B": 1, "new_bonds_angstrom": {"Si74–Si93": 2.64, "Si77–H239": 1.49, "Si90–S238": 2.49, "Si93–S238": 2.14, "Si102–S238": 2.14}, "broken_bonds_angstrom": {"Si93–Si102": 3.56}}, {"eV_higher": 1.56, "net_spin_moment_mu_B": 1, "new_bonds_angstrom": {"Si74–S238": 2.37, "Si77–S238": 2.48, "Si93–S238": 2.4, "S238–H239": 1.42}}]}, "charge −1": {"r²SCAN": [{"eV_higher": 0.47, "net_spin_moment_mu_B": 0, "new_bonds_angstrom": {"Si74–H239": 1.48, "Si77–S238": 2.2, "Si93–S238": 2.24}}, {"eV_higher": 0.69, "net_spin_moment_mu_B": 0, "new_bonds_angstrom": {"Si74–S238": 2.22, "Si77–H239": 1.48, "Si90–S238": 2.23}}, {"eV_higher": 0.8, "net_spin_moment_mu_B": 0, "new_bonds_angstrom": {"Si74–H239": 1.5, "Si90–S238": 2.21, "Si93–S238": 2.19}}, {"eV_higher": 1.76, "net_spin_moment_mu_B": 0, "new_bonds_angstrom": {"Si74–S238": 2.39, "Si77–S238": 2.48, "Si93–S238": 2.46, "S238–H239": 1.41}}, {"eV_higher": 1.81, "net_spin_moment_mu_B": 0, "new_bonds_angstrom": {"Si74–S238": 2.37, "Si88–H239": 1.61, "Si90–S238": 2.32, "Si93–S238": 2.3}}, {"eV_higher": 1.85, "net_spin_moment_mu_B": 0, "new_bonds_angstrom": {"Si71–H239": 1.65, "Si74–S238": 2.36, "Si90–S238": 2.34, "Si93–S238": 2.34}}]}}, "run_times": ["r²SCAN relaxation in our DFT code, 27 runs (237 to 238 atoms): 115 to 728 s each on 16 vCPUs (AMD EPYC, Intel Xeon).", "search of the defect's forms with the learned potential PET-MAD, 6 runs (237 to 238 atoms): 191 to 421 s each on 16 vCPUs (AMD EPYC, Intel Xeon).", "r²SCAN single point with a search for lower states in our DFT code, 4 runs (237 to 238 atoms): 243 to 1,078 s each on 16 vCPUs (AMD EPYC, Intel Xeon).", "r²SCAN rough single points on the proposed forms in our DFT code, 15 runs (237 to 238 atoms): 112 to 292 s each on 16 vCPUs (AMD EPYC, AMD EPYC 9755, Intel Xeon, Intel Xeon 6975P-C, Intel Xeon Platinum 8488C).", "r²SCAN relaxation in our DFT code, 88 runs (237 to 238 atoms): 13 to 46 s each on one H100.", "relaxations with a learned potential, and not DFT, 22 runs (237 to 238 atoms): 5 to 16 s each on one shared H100.", "r²SCAN single point with a search for lower states in our DFT code, 12 runs (237 to 238 atoms): 16 to 29 s each on one H100.", "HSE06 relaxation in our DFT code (237 atoms): 712 s on 16 vCPUs (AMD EPYC).", "HSE06 single point with a search for lower states in our DFT code (237 atoms): 1,194 s on 32 vCPUs (AMD EPYC).", "HSE06 relaxation in our DFT code, 15 runs (237 to 238 atoms): 22 to 54 s each on one H100.", "HSE06 single point with a search for lower states in our DFT code, 11 runs (237 to 238 atoms): 57 to 76 s each on one H100.", "HISS single point with a search for lower states in our DFT code, 10 runs (237 to 238 atoms): 70 to 111 s each on one H100.", "HISS single point with a search for lower states in our DFT code (237 atoms): 1,365 s on 32 vCPUs (AMD EPYC).", "TASK single point with a search for lower states in our DFT code, 10 runs (237 to 238 atoms): 16 to 22 s each on one H100.", "TASK single point with a search for lower states in our DFT code (237 atoms): 240 s on 16 vCPUs (AMD EPYC).", "r²SCAN displacements of hydrogen in our DFT code (238 atoms): 1,676 s on 16 vCPUs (Intel Xeon 6975P-C).", "HSE06 relaxation in our DFT code, 6 runs (238 atoms): 20 to 39 s each on one H200.", "HSE06 single point with a search for lower states in our DFT code, 3 runs (238 atoms): 57 to 67 s each on one H200."]}